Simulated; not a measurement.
{"formula": "Zr2VZn", "space_group": "P4/mmm", "property": "magnetocrystalline anisotropy and orbital moments", "method": {"name": "r²SCAN with spin–orbit coupling, in the projected form, by second variation, summed by tetrahedra", "program": "dft", "known_error": "On 20 ferromagnetic metals in our tests, given their measured structures and orders, it had the measured easy direction for 16 and the anisotropy constant within a factor of two for 10, but another order can reverse its sign. r²SCAN has no unique form for spins that can tilt. On 60 random magnets with small cells, in the DFT code but with smearing, older PAW data and coarser k-meshes, the spin–orbit part in its multicollinear form, which we trust less, differed from the projected form's by a median of 21%, and had the other sign for 6. In the projected form, second variation came within 10% of self-consistent runs for 56 of the 58 of those that had both."}, "notes": ["In the calculated order, spins are opposed in all of the V–V pairs at 3.36 Å and in none at 4.76 Å. The real crystal's pattern can be another.", "The anisotropy is for 0 K, and includes the dipolar energy. We haven't tested the orbital moments against measurements.", "The remaining notes are on the crystal's structure and ground state.", "r²SCAN can give a metal moments that are too large, or that the real one lacks, and can choose the wrong order."], "structure": {"cell": {"a": 3.363, "c": 6.706}, "sites": [["Zr", "2g", 0, 0, 0.253], ["V", "1c", 0.5, 0.5, 0], ["Zn", "1d", 0.5, 0.5, 0.5]], "relaxed_in": "r²SCAN", "starting_structure": "a calculated one from the Alexandria database"}, "values": {"anisotropy_constant_MJ_per_m3": 0.39, "anisotropy_energy_meV_per_magnetic_atom": 0.18, "easy_axis": "c", "direction_is_clear_of_the_k_point_error": true, "orbital_moments_μB": {"spins along c": {"V": -0.047}, "spins along a": {"V": -0.041}}}, "ground_state": {"method": "r²SCAN", "program": "dft", "energy_above_hull_meV_per_atom": 0, "magnetic_order": "antiferromagnetic"}, "notes_on_the_results": {"notes": ["Spin–orbit coupling is added to the collinear state by second variation. In r²SCAN the spin moments within atomic spheres are V ±2.38, Zn ±0.05 μB.", "The easy axis is c. Spins at right angles to it, along a, cost 0.183 meV per magnetic atom more, so K = 0.386 MJ/m³, to within about 0.023 from the k-points and how they are summed.", "In meV per magnetic atom, the energy along a less that along c is made of +0.182 from spin–orbit coupling in second variation with smearing, −0.022 from removing the smearing and +0.022 from the dipolar fields between the atoms (without a sample's shape). Half the change in each element's spin–orbit energy is Zr +0.166, V −0.009, Zn +0.022. That splits what two elements cause together equally between them, and would add up to the first part if second order were exact.", "Orbital moments are means over a site's atoms, projected on orthogonalised (Löwdin) atomic orbitals, in second variation, and positive where parallel to the atom's spin.", "The dipolar part is summed over the spin density of the run without spin–orbit coupling. It leaves out each atom's field on itself, taking an atom to be all the points that lie nearest to it. With touching spheres as the atoms, it would be +0.023 meV per magnetic atom, in place of +0.022.", "In its projected form, r²SCAN sees the spin density only along the direction that is being tested, so a tilt of the spins away from that direction has no exchange field.", "The finest k-mesh has 2,048 points. The directions' energies are summed on it by tetrahedra, which have no smearing but converge more slowly with the k-mesh. The density, the spin and orbital moments and the elements' shares have a Gaussian smearing of 0.1 eV. The PAW data and the cutoff, of 429 eV, are the defaults of the DFT code."]}, "run_times": {"this_property": ["r²SCAN single point (8 atoms, 256 k-points, spin-polarised): 17 s on 4 vCPUs (Intel Xeon).", "NumPy and SciPy, dipolar sum over the spin density: 3 s on 4 vCPUs (Intel Xeon).", "r²SCAN single point with force-theorem magnetic anisotropy, continued from the converged state (8 atoms, 256 k-points, 2,048-point k-mesh for the non-self-consistent bands, spin-polarised): 87 s on 4 vCPUs (Intel Xeon).", "Together these used 7.1 vCPU-minutes."]}}